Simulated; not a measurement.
{"material": "amorphous Al₃O₃N", "defect": "Al vacancy", "method": "These results are calculated by density functional theory, in the hybrid HSE06 unless a key names another functional. The film is modelled by 6 periodic cells, with no surface, which were chosen from 12 for a low energy and a wide gap. First the learned potential PET-MAD-S 1.6 quenched them from the melt at about 60 K/ps, with springs to keep hot anions from pairing. r²SCAN then aged each by keeping whichever of over 100 local disturbances lowered it, and r²SCAN+rVV10 relaxed it to zero stress. Plain r²SCAN then relaxed its atoms once more. Each site is a random Al atom of a cell. The film only relaxes about the defect, and isn't melted or annealed with it. The search can move the defect by a bond or more, and to another place at each charge. Our plane-wave PAW DFT code relaxed each charge at fixed volume and spin, first in r²SCAN (500 eV) from distorted starts and from the neighbouring charges' structures, and then in HSE06 (450 eV) from the best of those, at the k-point (¼, ¼, ¼), with Γ too for the band edges. Spin–orbit coupling and zero-point motion are left out. Charged cells have Kumagai and Oba's correction, and vertical levels that of Gake et al., both in our own code, with the film's dielectric constants from perturbation theory in r²SCAN, at Γ in one to three of its cells.", "known_error": "In our tests, mostly on vacancies, H and main-group guests in oxides and nitrides, a site's thermodynamic level in HSE06 moved by 0.05 eV in VASP at the same structures (root mean square), by 0.2 in a cell four times as large, and by 0.2 with 60% more starts, which moved a mean of six sites by 0.1. Most hardly moved, and a few by 1 eV or more. Those starts moved HSE06's vertical levels by 0.4 eV, and formation energies in both HSE06 and r²SCAN by 0.2, apart from two sites in Si₃N₄. Where we compared them, HSE06's gaps of such cells lay from about 1.5 eV under measured ones (SiO₂ and AlN) to about 1 over (Nb₂O₅), so whether a level near an edge is in a real film's gap isn't settled.", "check_against_measurements": "We found no measured level of an identified defect in an amorphous nitride. In HSE06, eleven vertical levels in amorphous oxides were 0.9 eV from measured absorption, photoemission and detrapping energies (root mean square), which misses our bar of 0.6, though an absorption also has the attraction that these leave out. The error in a change was 1.2 eV, against 2.1 for predicting none. HSE06's thermodynamic levels in two silicate glasses failed against redox potentials in melts: under 80% of pairs were in order, and changes were worse than predicting none. A melt compensates each charge and these cells don't, and the errors follow the defect's charge, by about 1 eV for each unit.", "definitions": "A level is the Fermi level at which two relaxed charges are equal in energy, whatever barrier lies between them. A vertical level keeps the atoms of its first charge, and has no attraction between electron and hole. Each method's edges are its own highest filled and lowest empty levels of the same cell with nothing added. They can be tail states, and they and the film's own traps can lie on the miscoordinated atoms that a fast quench leaves. U is the level at which a charge gains an electron less that at which it loses one. It is given only at sites where every carrier is on or beside the defect, so its mean needn't be the difference of the mean levels. A carrier counts as spread if under about half of it lies in a sphere of 15 atoms' volume. So small a cell can't hold a shallow, hydrogen-like state. A state with no unpaired electron is spin-restricted. Each method has its own state of each charge, which is the lowest that it found, except that one with a spread carrier has to be 0.7 eV lower to count, and one with a carrier trapped elsewhere 0.5 eV. Charges that weren't tried can be lower, as the film itself can trap further carriers. A bond is any contact within 0.45 Å of the covalent radii's sum that no third atom bridges at over 80°. Formation energies have the Fermi level at the method's own valence edge, and exchange atoms with fcc Al. They leave out what the glass itself gained, where undoing the defect shows a gain. An atom's spin or share is that in its Voronoi cell.", "charges_tried": ["−1", "−2", "−3"], "site": "2 of 6", "place_angstrom": [4.07, 6.45, 3.14], "bonds_of_the_Al_that_was_there_in_r2scan": "O at 1.75, N at 1.81, N at 1.86, N at 1.91 Å", "the_host_cells_atoms_by_number_of_bonds_in_r2scan": {"Al": {"4": 33, "5": 14, "6": 1}, "N": {"4": 16}, "O": {"2": 1, "3": 46, "4": 1}}, "structure_before_relaxing_made_from_the_r2scan_host": {"lattice_angstrom": [[10.83, -0.021, -0.147], [-0.018, 10.621, 0.015], [-0.146, 0.015, 10.441]], "positions_angstrom": {"Al1": [10.69, 5.09, 6.1], "Al2": [5.33, 10.4, 3.78], "Al3": [3.83, 0.73, 1.38], "Al4": [0.95, 2.64, 6.53], "Al5": [10.08, 8.61, 6.7], "Al6": [8.13, 3.46, 7.27], "Al7": [7.91, 5.09, 4.01], "Al8": [6.47, 2.72, 2.48], "Al9": [2.58, 6.71, 5.22], "Al10": [0.28, -0.1, 8.35], "Al11": [0.52, 5.83, 0.44], "Al12": [1.4, 1.16, 0.45], "Al13": [2.4, 9.8, 6.02], "Al14": [5.52, 9.74, 6.76], "Al15": [6.26, 5.84, 8.37], "Al16": [10.57, 10.01, 4.4], "Al17": [7.61, 9.39, 5.25], "Al18": [5.13, 4.28, 5.08], "Al19": [6.81, 8.02, 2.64], "Al20": [9.78, 3.62, 1.84], "Al21": [5.9, 6.08, 0.78], "Al22": [2.0, 3.89, 9.03], "Al23": [5.61, 6.8, 5.37], "Al24": [7.56, 3.8, 10.16], "Al25": [9.07, 10.27, 0.11], "Al26": [6.55, 1.73, 5.51], "Al27": [9.34, 2.59, 4.32], "Al28": [3.84, 0.28, 8.81], "Al29": [3.45, 6.28, -0.08], "Al30": [4.03, 7.61, 7.81], "Al31": [8.48, 0.0, 2.88], "Al32": [1.47, 7.63, 7.89], "Al33": [8.14, 0.36, 7.85], "Al34": [9.42, 7.2, 4.07], "Al35": [9.36, 6.21, 8.26], "Al36": [2.45, 9.14, 3.05], "Al37": [1.61, 2.55, 3.37], "Al38": [6.6, 0.96, -0.03], "Al39": [2.16, 9.0, 0.1], "Al40": [8.26, 7.08, 0.03], "Al41": [3.68, 1.49, 5.9], "Al42": [1.11, 5.94, 3.24], "Al43": [5.14, 3.01, 8.13], "Al44": [5.31, 8.86, -0.07], "Al45": [10.78, 8.47, 1.59], "Al46": [10.2, 2.21, 9.25], "Al47": [3.98, 3.88, 2.24], "N48": [4.31, 5.56, 1.53], "N49": [4.08, 5.74, 4.91], "N50": [10.48, 0.5, 9.99], "N51": [4.77, 9.23, 8.45], "N52": [2.74, 0.24, 10.27], "N53": [6.61, 7.81, 0.82], "N54": [2.71, 8.03, 6.5], "N55": [2.49, 7.31, 3.38], "N56": [9.31, 8.7, 5.09], "N57": [7.06, 0.17, 6.4], "N58": [6.74, 4.03, 8.42], "N59": [4.36, 10.44, 5.41], "N60": [8.26, 3.55, 3.0], "N61": [5.06, 2.73, 6.18], "N62": [-0.16, 6.99, 7.38], "N63": [7.04, 9.61, 3.5], "O64": [1.22, 4.16, 7.43], "O65": [0.57, 9.86, 6.54], "O66": [10.7, 7.27, 2.91], "O67": [7.95, 6.73, 3.15], "O68": [5.43, 3.91, 3.37], "O69": [5.04, 6.16, 9.61], "O70": [2.9, 0.61, 7.28], "O71": [1.05, 7.47, 0.61], "O72": [1.55, 9.93, 4.37], "O73": [9.31, 0.78, 4.34], "O74": [8.66, 2.04, 8.21], "O75": [3.65, 3.57, 8.73], "O76": [5.44, 7.45, 3.58], "O77": [5.31, 1.39, 8.89], "O78": [1.87, 5.15, 10.28], "O79": [1.11, 5.73, 5.05], "O80": [7.54, -0.07, 9.43], "O81": [1.16, 2.73, -0.46], "O82": [10.95, 5.01, 1.82], "O83": [4.59, 2.29, 1.76], "O84": [6.26, 1.41, 3.76], "O85": [10.7, 2.56, 2.94], "O86": [9.31, 8.52, 0.47], "O87": [3.93, 10.11, 2.73], "O88": [5.23, 6.51, 7.14], "O89": [6.66, 5.3, 5.25], "O90": [7.48, 5.35, 0.52], "O91": [7.72, 6.85, 8.64], "O92": [2.14, 1.5, 2.04], "O93": [9.98, 9.72, 2.68], "O94": [10.52, 3.32, 5.43], "O95": [9.37, 5.64, 4.89], "O96": [2.41, 4.09, 3.03], "O97": [6.35, 8.34, 5.93], "O98": [9.41, 3.28, 0.08], "O99": [9.66, 6.06, 9.97], "O100": [9.35, 4.68, 7.42], "O101": [9.41, 9.77, 7.85], "O102": [1.44, 9.54, 1.67], "O103": [2.12, 2.13, 5.17], "O104": [2.76, 6.8, 8.72], "O105": [6.78, 2.63, 0.64], "O106": [5.39, 10.5, 0.67], "O107": [8.13, 0.56, 1.3], "O108": [7.92, 2.83, 5.64], "O109": [3.71, 8.1, 0.36], "O110": [0.3, 1.59, 7.77], "O111": [1.25, 9.09, 8.89]}}, "gap_in_hse06_ev": 4.77, "gap_in_r2scan_ev": 3.84, "levels": [{"charges": "−1/−2", "above_valence_edge_in_hse06_ev": 2.58, "below_conduction_edge_in_hse06_ev": 2.19, "above_valence_edge_in_r2scan_ev": 2.04}, {"charges": "−2/−3", "above_valence_edge_in_hse06_ev": 2.67, "below_conduction_edge_in_hse06_ev": 2.09, "above_valence_edge_in_r2scan_ev": 2.07}], "vertical_levels": [{"from_charge": "−1", "to_charge": "−2", "above_valence_edge_in_hse06_ev": 3.95, "below_conduction_edge_in_hse06_ev": 0.82}, {"from_charge": "−2", "to_charge": "−1", "above_valence_edge_in_hse06_ev": 0.38, "below_conduction_edge_in_hse06_ev": 4.39}, {"from_charge": "−2", "to_charge": "−3", "above_valence_edge_in_hse06_ev": 3.98, "below_conduction_edge_in_hse06_ev": 0.79}, {"from_charge": "−3", "to_charge": "−2", "above_valence_edge_in_hse06_ev": 1.45, "below_conduction_edge_in_hse06_ev": 3.32}], "u_by_charge_in_hse06_ev": {"−2": 0.1}, "states_in_hse06": [{"charge": "−1", "unpaired_electrons": 2, "carriers": "on or beside the defect", "lowest_of_the_charges_tried_at_fermi_levels": "below 2.58 eV", "formation_energy_in_r2scan_ev": 8.89, "correction_included_in_hse06_ev": 0.3, "atoms_with_most_spin": [{"atom": "N55", "spin": 0.88, "from_where_the_vacancy_was_made_angstrom": 1.9, "bonds": "Al at 1.88, Al at 1.90, Al at 1.98 Å"}, {"atom": "N49", "spin": 0.84, "from_where_the_vacancy_was_made_angstrom": 2.2, "bonds": "Al at 1.81, Al at 1.81, Al at 1.94 Å"}], "other_minima": [{"uncorrected_energy_over_this_in_hse06_ev": 0.5, "unpaired_electrons": 2}], "unpaired_electrons_tried_in_either_method": [0, 2], "starts": {"HSE06": 2, "r²SCAN": 24}, "largest_force_ev_per_angstrom": 0.036, "relaxed_positions_of_atoms_that_moved_over_0.15_angstrom": {"Al2": [5.06, 9.54, 3.92], "Al8": [6.41, 2.86, 2.44], "Al11": [0.38, 5.61, 0.44], "Al15": [6.35, 5.91, 8.24], "Al16": [10.37, 10.02, 3.96], "Al21": [5.69, 6.2, 0.59], "Al25": [9.17, 10.24, 0.46], "Al29": [2.92, 6.46, 0.2], "Al30": [4.13, 7.48, 8.05], "Al31": [7.86, 0.39, 3.02], "Al39": [2.35, 9.27, 0.09], "Al42": [1.2, 5.82, 3.19], "Al45": [10.82, 8.3, 1.47], "Al47": [3.96, 4.09, 2.22], "N48": [4.17, 5.5, 1.17], "N49": [4.04, 5.62, 5.17], "N52": [2.81, 0.4, 10.29], "N59": [4.27, 10.28, 5.44], "O65": [0.79, 9.69, 6.83], "O68": [5.43, 4.09, 3.33], "O69": [5.22, 6.65, 9.36], "O71": [1.22, 7.09, 0.85], "O72": [1.35, 9.88, 4.37], "O73": [9.21, 0.79, 4.19], "O75": [3.65, 3.49, 8.59], "O76": [5.25, 7.71, 3.73], "O78": [1.66, 5.06, 10.14], "O80": [7.64, -0.12, 9.56], "O83": [4.56, 2.38, 1.91], "O84": [6.61, 1.55, 3.67], "O86": [9.39, 8.4, 0.34], "O90": [7.33, 5.43, 0.39], "O93": [9.9, 9.74, 2.3], "O104": [2.69, 6.85, 8.87], "O107": [8.03, 0.68, 1.35], "O111": [1.19, 9.04, 9.14]}}, {"charge": "−2", "unpaired_electrons": 1, "carriers": "on or beside the defect", "lowest_of_the_charges_tried_at_fermi_levels": "above 2.58 eV and below 2.67 eV", "formation_energy_in_r2scan_ev": 10.93, "correction_included_in_hse06_ev": 0.92, "Al_atoms_that_moved_over_1.2_angstrom_and_may_have_moved_the_defect": 1, "atoms_with_most_spin": [{"atom": "N48", "spin": 0.85, "from_where_the_vacancy_was_made_angstrom": 1.9, "bonds": "Al at 1.82, Al at 1.84, Al at 1.94 Å"}], "unpaired_electrons_tried_in_either_method": [1], "starts": {"HSE06": 3, "r²SCAN": 12}, "largest_force_ev_per_angstrom": 0.03, "relaxed_positions_of_atoms_that_moved_over_0.15_angstrom": {"Al2": [5.09, 9.5, 3.91], "Al3": [3.9, 0.46, 1.46], "Al16": [10.46, 10.02, 4.1], "Al25": [9.01, 10.36, 0.32], "Al26": [6.7, 1.7, 5.49], "Al28": [3.91, 0.2, 8.92], "Al31": [8.08, 0.32, 3.05], "Al36": [2.33, 8.84, 3.05], "Al37": [1.74, 2.65, 3.34], "Al38": [6.4, 1.02, 0.25], "Al44": [5.29, 8.65, -0.18], "Al47": [3.7, 5.39, 3.15], "N49": [4.07, 5.57, 4.98], "N55": [2.52, 7.03, 3.31], "N59": [4.3, 10.28, 5.41], "N60": [8.38, 3.65, 3.0], "O65": [0.71, 9.82, 6.72], "O72": [1.43, 9.74, 4.36], "O76": [5.33, 7.65, 3.71], "O80": [7.53, 0.05, 9.56], "O83": [5.17, 1.57, 1.75], "O84": [6.86, 1.55, 3.76], "O87": [3.82, 9.77, 2.73], "O92": [2.33, 1.55, 2.08], "O93": [9.77, 9.81, 2.48], "O96": [2.23, 4.33, 3.15], "O105": [6.78, 2.82, 0.62], "O106": [5.29, 10.24, 0.44], "O107": [7.95, 0.68, 1.38]}}, {"charge": "−3", "unpaired_electrons": 0, "lowest_of_the_charges_tried_at_fermi_levels": "above 2.67 eV", "formation_energy_in_r2scan_ev": 13.0, "correction_included_in_hse06_ev": 2.0, "Al_atoms_that_moved_over_1.2_angstrom_and_may_have_moved_the_defect": 1, "unpaired_electrons_tried_in_either_method": [0], "starts": {"HSE06": 2, "r²SCAN": 8}, "largest_force_ev_per_angstrom": 0.037, "relaxed_positions_of_atoms_that_moved_over_0.15_angstrom": {"Al2": [5.1, 9.52, 3.89], "Al3": [3.91, 0.47, 1.42], "Al16": [10.5, 10.0, 4.2], "Al18": [5.2, 4.16, 5.02], "Al25": [9.01, 10.36, 0.23], "Al26": [6.7, 1.69, 5.45], "Al28": [3.95, 0.17, 8.94], "Al31": [8.18, 0.23, 3.03], "Al36": [2.34, 8.87, 3.03], "Al37": [1.77, 2.69, 3.31], "Al38": [6.42, 0.98, 0.24], "Al44": [5.27, 8.57, -0.21], "Al47": [3.65, 5.52, 3.01], "N48": [4.32, 5.52, 1.35], "N49": [4.08, 5.57, 4.87], "N55": [2.47, 7.07, 3.31], "N59": [4.31, 10.27, 5.39], "N60": [8.42, 3.62, 2.99], "N61": [5.15, 2.61, 6.15], "O65": [0.69, 9.82, 6.68], "O68": [5.5, 3.76, 3.37], "O69": [5.12, 6.46, 9.52], "O72": [1.47, 9.74, 4.38], "O75": [3.69, 3.7, 8.64], "O76": [5.3, 7.68, 3.71], "O80": [7.52, 0.06, 9.51], "O83": [5.25, 1.5, 1.74], "O84": [6.97, 1.47, 3.74], "O85": [10.84, 2.57, 2.85], "O87": [3.83, 9.79, 2.7], "O92": [2.37, 1.59, 2.06], "O93": [9.78, 9.79, 2.58], "O96": [2.21, 4.38, 3.14], "O106": [5.26, 10.22, 0.33], "O107": [7.97, 0.59, 1.36], "O109": [3.59, 8.05, 0.28]}}]}